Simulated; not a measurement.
{"formula": "Mn5Si3", "space_group": "P6_3/mcm", "property": "relaxed structure and ground state", "method": {"name": "r²SCAN+D4", "program": "dft", "in_general": "The crystal is relaxed with density functional theory in a plane-wave PAW code, using r²SCAN+D4, with spin. That is r²SCAN, a meta-GGA functional, with the D4 correction for dispersion forces. DFT starts from a learned potential's guess (PET-MAD or PET-OMat) where that lies near the starting structure, and from the starting structure too where the guess goes far. A few collinear magnetic orders are tried wherever a moment survives, and the relaxation keeps the starting symmetry unless such an order lowers it. All this is at 0 K, for perfectly ordered crystals, without zero-point energy, spin–orbit coupling or a Hubbard U. D4 adds an attraction between pairs of atoms, whose strength goes by their elements, their numbers of neighbours and their estimated charges, and a term for triples. For many elements the pairs' strength can change abruptly with the number of neighbours, which put steps of up to 40 meV per atom in the energies of their measured crystals as we scaled the cells. Such steps turned up with Be, Na, Mg, K, Ca, Cr, Mn, Fe, Co, Ni, Rb, Sr, Tc, Ru, Pd, In, Sn, Cs, Ba, Eu, Re, Os, Tl and Pb, though seldom with some of them. Smaller ones, of up to about 7 meV per atom, also turned up with some of the other elements, most often Mo and W.", "caveats": ["In our tests, without D4, r²SCAN made most magnetic metals' net moments too large, a few by over half. A weak moment can be several times too large, and even a large one may not be real."]}, "notes": ["In our tests, without D4, r²SCAN made most magnetic metals' net moments too large, a few by over half. A weak moment can be several times too large, and even a large one may not be real.", "The dispersion term of r²SCAN+D4 can change abruptly with an atom's number of neighbours. As we scaled measured crystals' cells, this put steps of up to 36 meV per atom in the energies of some with Mn. We didn't check this crystal or its elements' references for such a step. One could make its cell and energy wrong."], "values": {"volume_Å3_per_atom": 12.51, "density_g_per_cm3": 5.95, "formation_energy_eV_per_atom": -0.412, "band_gap_eV": 0.0, "magnetic_order": "ferromagnetic", "net_spin_moment_μB_per_formula_unit": 13.93, "largest_atomic_spin_moment_μB": 3.23}, "structure": {"cell": {"a": 6.937, "c": 4.804}, "sites": [["Mn", "4d", "1/3", "2/3", 0], ["Mn", "6g", 0.2425, 0, 0.25], ["Si", "6g", 0.5998, 0, 0.25]], "relaxed_in": "r²SCAN+D4", "starting_structure": "a measured one from the Crystallography Open Database", "before_relaxation": {"space_group": "P6_3/mcm", "cell": {"a": 6.91, "c": 4.814}, "sites": [["Mn", "4d", "1/3", "2/3", 0], ["Mn", "6g", 0.2358, 0, 0.25], ["Si", "6g", 0.5992, 0, 0.25]]}}, "measured": ["Measured at an unlisted temperature: a = 6.910 Å and c = 4.814 Å (Acta Chemica Scandinavica, 1960; COD 9016260). The relaxed volume is 0.6% larger. In the measured cell, the relaxed fractional coordinates put every atom within 0.05 Å of its measured place."], "notes_on_the_results": {"notes": ["Relaxed Mn₅Si₃: space group P6_3/mcm, 16 atoms in the primitive cell, 12.51 Å³ per atom, 5.95 g/cm³", "Neighbours: Mn1 has 8 Mn (2 at 2.40 and 6 at 2.94 Å) and 6 Si at 2.44 Å. Mn2 has 5 Si (2 at 2.42, 1 at 2.48 and 2 at 2.64 Å) and 10 Mn (2 at 2.91, 4 at 2.93 and 4 at 2.94 Å). Si has 9 Mn at 2.42 to 2.64 Å and 2 Si at 2.77 Å.", "Formation energy: −0.412 eV per atom, from antiferromagnetic δ-Mn (space group Im-3m, not its usual form) and Si (space group Fd-3m).", "Magnetism: ferromagnetic, with a net moment of 13.93 μB per formula unit (μ₀M = 1.622 T). The moments within atomic spheres, whose radii are about 0.4 of each atom's shortest bond and so grow with it, are Mn1 2.31, Mn2 3.23, Si −0.17 μB.", "This is the lowest state found from 15 collinear starts. On the structure relaxed from parallel spins, rougher runs with fewer k-points give the states these energies in meV per Mn, by the share of pairs that are opposed: parallel, 0; half of Mn1–Mn1 at 2.40 Å, 2/3 of Mn2–Mn2 at 2.91 Å, half at 2.93 Å and 1/4 of Mn1–Mn2 at 2.94 Å, +95; none of Mn1–Mn1 at 2.40 Å, none of Mn2–Mn2 at 2.91 Å, none at 2.93 Å and all of Mn1–Mn2 at 2.94 Å, +102; all of Mn1–Mn1 at 2.40 Å, none of Mn2–Mn2 at 2.91 Å, all at 2.93 Å and half of Mn1–Mn2 at 2.94 Å, +201. With each relaxed and with the full k-points, the best other state (none of Mn1–Mn1 at 2.40 Å, 2/3 of Mn2–Mn2 at 2.91 Å, 2/3 at 2.93 Å and 1/3 of Mn1–Mn2 at 2.94 Å) lies 88 meV per Mn higher. The list leaves out further states, from +103 up.", "Band gap (r²SCAN+D4): none, so it is a metal. The density of states at the Fermi level, averaged over about 0.1 eV, is 0.38 per eV per atom. Its spin polarisation is 10%, in favour of the minority spin."]}, "run_times": {"this_calculation": ["r²SCAN+D4 single point, 10 runs (16 atoms, spin-polarised): from 8 s (80 k-points) to 67 s (200 k-points, light settings) on 4 vCPUs, summing to 5.1 min.", "r²SCAN+D4 single point, 8 runs (spin-polarised): from 9 s (16 atoms, 200 k-points, light settings) to 48 s (32 atoms, 240 k-points) on 16 vCPUs, summing to 2.8 min.", "r²SCAN+D4 relaxation, 3 runs (spin-polarised): from 16 s (16 atoms, 216 k-points, 6 steps) to 45 s (32 atoms, 96 k-points, 7 steps) on 16 vCPUs, summing to 95 s.", "r²SCAN+D4 single point, 2 runs (16 atoms, 200 k-points, spin-polarised, light settings): 43 s to 2.4 min each on 16 vCPUs.", "r²SCAN+D4 single point, with its SCF unconverged (16 atoms, 200 k-points, spin-polarised, light settings): 5.2 min on 4 vCPUs (AMD EPYC).", "r²SCAN+D4 single point with band energies (16 atoms, 490 k-points, bands at 120 k-points, spin-polarised): 17 s on 16 vCPUs (AMD EPYC).", "Together these used 2.8 vCPU-hours."]}}